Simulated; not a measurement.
{"formula": "La2PtCuSn4", "space_group": "Amm2", "property": "relaxed structure and formation energy", "method": {"name": "r²SCAN", "program": "dft", "known_error": "On alloys and other crystals with few anions or none in our tests, it missed measured formation enthalpies by 0.05 eV per atom and volumes by 1.5% on average. Its competing phases and elements may have used any of our builds. Put on one zero, their energies agreed within 0.13 meV per atom in nine of ten, but about one magnetic run in fifty ended in another state."}, "notes": ["A learned potential took the relaxation's first steps, and DFT finished it. No distortion of lower symmetry was looked for, except any that an order of spins or orbitals brings, so the crystal may be unstable against one.", "The values with spin–orbit coupling rest on a further run, with no atom moved. All the others leave it out.", "The hull is built from a list of measured and predicted phases of these elements, in the same method. Most of those were relaxed by a learned potential and then loosely by DFT, which in a few left the potential's cell as it was.", "In our tests the cohesive energies of 22 transition metals missed by 0.4 eV per atom on average, and a compound carries its elements' errors in proportion.", "The states at the Fermi level are averaged over about 0.1 eV.", "A label such as La1 counts that element's sites, in the structure's order.", "The formation energy is relative to double hcp La, fcc Pt, fcc Cu and grey Sn.", "Our list of phases has no other structure of this formula, so none was compared.", "r²SCAN puts grey tin, the reference for Sn, about 0.1 eV per atom too far below white tin, the metal (against the real difference in Mehl et al., arXiv:2010.07168). So a metal's formation energy can be about 0.1 eV too high for each Sn atom, as our fit to measured intermetallics also finds, with a wide scatter. That changes its energy above the hull only where elemental Sn is a competing phase."], "structure": {"cell": {"a": 4.63, "b": 4.544, "c": 18.945}, "sites": [["La", "2a", 0, 0, 0], ["La", "2b", 0.5, 0, 0.2159], ["Pt", "2a", 0, 0, 0.7898], ["Cu", "2b", 0.5, 0, 0.435], ["Sn", "2a", 0, 0, 0.3638], ["Sn", "2a", 0, 0, 0.6525], ["Sn", "2b", 0.5, 0, 0.5676], ["Sn", "2b", 0.5, 0, 0.8621]], "relaxed_in": "r²SCAN", "before_relaxation": {"source": "a calculated one from the Open Quantum Materials Database", "space_group": "Amm2", "cell": {"a": 4.69, "b": 4.535, "c": 19.016}, "sites": [["La", "2a", 0, 0, 0], ["La", "2b", 0.5, 0, 0.2157], ["Pt", "2a", 0, 0, 0.7891], ["Cu", "2b", 0.5, 0, 0.4349], ["Sn", "2a", 0, 0, 0.3642], ["Sn", "2a", 0, 0, 0.6516], ["Sn", "2b", 0.5, 0, 0.5678], ["Sn", "2b", 0.5, 0, 0.861]]}}, "values": {"formation_energy_eV_per_atom": -0.766, "energy_above_hull_meV_per_atom": 9, "cohesive_energy_eV_per_atom": 4.58, "band_gap_eV": 0.0, "states_at_fermi_level_per_eV_per_atom": 0.3, "unenhanced_sommerfeld_coefficient_mJ_per_K2_per_mol_of_atoms": 0.71, "density_g_per_cm3": 8.43, "volume_Å3_per_atom": 24.91, "magnetic_order": "none", "formation_energy_with_spin_orbit_eV_per_atom": -0.76, "band_gap_with_spin_orbit_eV": 0.0, "states_at_fermi_level_with_spin_orbit_per_eV_per_atom": 0.3, "dimensions_of_bonding": 3, "is_polar": true, "nearest_neighbours_Å": {"Cu–Sn": 2.51, "Pt–Sn": 2.6, "La–Sn": 3.44}, "neighbours": {"La1": "10 Sn (2 at 3.44, 6 at 3.49 and 2 at 3.67 Å) and 4 Cu at 3.47 Å", "La2": "10 Sn at 3.46 to 3.63 Å and 4 Pt at 3.53 Å", "Pt": "5 Sn (1 at 2.60, 2 at 2.67 and 2 at 2.69 Å) and 4 La at 3.53 Å", "Cu": "5 Sn (1 at 2.51, 2 at 2.66 and 2 at 2.68 Å) and 4 La at 3.47 Å", "Sn1 and Sn4": "2 Pt at 2.67 to 2.69 Å, 2 Cu at 2.66 to 2.68 Å, 4 Sn at 3.24 Å and 4 La at 3.44 to 3.63 Å [distorted cuboctahedron]", "Sn2": "1 Pt at 2.60 Å, 2 Sn at 2.82 Å and 6 La (4 at 3.46 and 2 at 3.67 Å)", "Sn3": "1 Cu at 2.51 Å, 2 Sn at 2.82 Å and 6 La (4 at 3.49 and 2 at 3.61 Å)"}, "lowest_mixture_of_other_formulas": [{"formula": "LaPtSn2", "space_group": "Immm", "share_of_atoms": 0.5, "formation_energy_eV_per_atom": -0.95, "structure_is_from": "Alexandria"}, {"formula": "La2CuSn4", "space_group": "Pnma", "share_of_atoms": 0.292, "formation_energy_eV_per_atom": -0.673, "structure_is_by_analogy": true}, {"formula": "LaCu2Sn2", "space_group": "P4/nmm", "share_of_atoms": 0.208, "formation_energy_eV_per_atom": -0.501, "structure_is_from": "the Materials Project"}], "energy_above_that_mixture_meV_per_atom": 9}, "notes_on_the_results": {"notes": ["No lower state came from starting with parallel spins."]}, "run_times": {"relaxation_and_ground_state": ["The learned potential PET-MAD, first guess at the structure, which DFT may not use (8 atoms): 18 s on 4 vCPUs (AMD EPYC).", "r²SCAN single point, 5 runs (8 atoms): from 9 s (160 k-points, light settings) to 27 s (540 k-points) on 4 vCPUs (AMD EPYC), summing to 89 s.", "r²SCAN relaxation (8 atoms, 216 k-points, 5 steps): 17 s on 16 vCPUs (AMD EPYC).", "r²SCAN single point with band energies (8 atoms, 280 k-points, bands at 214 k-points): 17 s on 16 vCPUs (AMD EPYC).", "r²SCAN single point with density of states (8 atoms, 100 k-points, 800-point k-mesh for the density of states): 29 s on 4 vCPUs (AMD EPYC).", "r²SCAN+SOC single point with density of states (8 atoms, 100 k-points, 800-point k-mesh for the density of states): 40 s on 16 vCPUs (AMD EPYC).", "Together these used 29 vCPU-minutes."]}}